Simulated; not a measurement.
{"formula": "Mn2Ti3O8", "space_group": "C2/m", "property": "orbital make-up of the electronic states", "method": {"name": "r²SCAN+U (U = 1.7 eV on Mn and 1.4 eV on Ti), with Löwdin's projections of the states", "program": "our DFT code", "known_error": "In our tests on eleven compounds of Cr to Ni, VASP's U, which acts on other orbitals than our DFT code's, gave the d states 1 to 9 points more of the valence edge, in one made the lowest empty state another band's, and moved the d states' centre up by up to 0.4 eV and the anion's p down by up to 0.6 in the five where those were compared, while another choice of orbitals often changes a share by 10 to 60% of itself."}, "notes": ["Our DFT code projects the states on free atoms' orbitals, made orthogonal by Löwdin's method, and our own script averages over energy, so counts and shares are approximate.", "A shell's centre is the mean energy of the middle 80% of its filled states, over all its element's atoms, and its marks are the means around their 10% and 90% points. Its count includes its share of the bonds, so a formally empty shell has one too.", "What a shell has below the lowest energy that is counted, as in the 2s bands of N, O and F, is left out, so its count can be short.", "Energies are from the valence-band top, and states are counted down to −12 eV. A shell may have gaps between its marks, so its centre is a mean and needn't be a level. Weight in a distant band can pull a mark far out, and the centre too.", "The U lowers the filled states of the shell that it acts on and raises the empty ones, so these figures depend on its size.", "The shares of the highest filled and the lowest empty state are means over any states that are degenerate with them. Those within 0.3 eV can differ, since a flatter band nearby can outweigh that state.", "The rest of the states lies in shells that aren't named, such as most elements' outer s, or in no orbital, as between the atoms. Most metals' empty p shells aren't projected on, so their neighbours' counts and shares take in part of that weight.", "The remaining notes are on the crystal's structure and ground state.", "In our tests on oxides of divalent Mn or Ni, the gap in r²SCAN with a U was mostly too narrow, by up to 1.8 eV.", "r²SCAN+U can choose the wrong magnetic order, or give one to a crystal that really has none."], "values": {"filled_shells": {"Mn 3d": {"electrons_per_atom": 5.1, "centre_eV": -2.34, "lower_mark_eV": -4.8, "upper_mark_eV": -0.7}, "Ti 3d": {"electrons_per_atom": 1.9, "centre_eV": -4.24, "lower_mark_eV": -5.6, "upper_mark_eV": -2.0}, "O 2p": {"electrons_per_atom": 5.0, "centre_eV": -3.52, "lower_mark_eV": -5.3, "upper_mark_eV": -1.5}}, "shares_within_0.3_eV_of_the_valence_band_top_percent": {"O 2p": 50, "Mn 3d": 43, "Ti 3d": 5, "the rest": 2}, "shares_within_0.3_eV_of_the_conduction_band_bottom_percent": {"Ti 3d": 83, "O 2p": 12, "Mn 3d": 2, "the rest": 3}, "shares_of_the_highest_filled_state_percent": {"O 2p": 50, "Mn 3d": 41, "Ti 3d": 8, "the rest": 1}, "shares_of_the_lowest_empty_state_percent": {"Ti 3d": 81, "O 2p": 13, "Mn 3d": 3, "the rest": 2}}, "structure": {"cell": {"a": 10.562, "b": 5.985, "c": 5.001, "beta": 111.04}, "sites": [["Mn", "4i", 0.2795, 0, 0.845], ["Ti", "2a", 0, 0, 0], ["Ti", "4h", 0, 0.2661, 0.5], ["O", "4i", 0.1042, 0, 0.413], ["O", "4i", 0.3953, 0, 0.5705], ["O", "8j", 0.1116, 0.2245, 0.9016]], "relaxed_in": "r²SCAN+U (U = 1.7 eV on Mn and 1.4 eV on Ti)", "starting_structure": "a calculated one from the Alexandria database"}, "ground_state": {"method": "r²SCAN+U", "program": "our DFT code", "energy_above_hull_meV_per_atom": 35, "magnetic_order": "antiferromagnetic"}, "run_times": {"this_property": ["Our DFT code, r²SCAN+U single point with density of states (26 atoms, 5×5×5 k-mesh, 12×12×12 k-mesh for the density of states, spin-polarised): 3.2 min on 16 vCPUs (AMD EPYC)."]}}